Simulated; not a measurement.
{"formula": "Cr2SiO4", "space_group": "Fddd", "property": "relaxed structure and formation energy", "method": {"name": "r²SCAN+U (U = 1 eV on Cr)", "program": "dft", "known_error": "On oxides and halides with a U in our tests, it missed measured formation enthalpies by 0.03 eV per atom and volumes by 1% on average. Its competing phases and elements may have used any of our builds. Put on one zero, their energies agreed within 0.13 meV per atom in nine of ten, but about one magnetic run in fifty ended in another state."}, "notes": ["A learned potential took the relaxation's first steps, and DFT finished it. No distortion of lower symmetry was looked for, except any that an order of spins or orbitals brings, so the crystal may be unstable against one.", "The hull is built from a list of measured and predicted phases of these elements, in the same method. Most of those were relaxed by a learned potential and then loosely by DFT, which in a few left the potential's cell as it was.", "The energies of the metals with a U, and of O₂, F₂ and Cl₂, each have a shift that is fitted to measured formation enthalpies.", "The formation energy is relative to Cr's fitted energy, diamond Si and O₂'s fitted energy.", "In our tests on oxides, the gap in r²SCAN with a U missed measured ones by 0.5 eV on average, and was about as often too wide as too narrow.", "r²SCAN+U can choose the wrong magnetic order, or give one to a crystal that really has none."], "caution": "Some of these results are doubtful; see the notes after them.", "structure": {"origin_choice": 2, "cell": {"a": 5.686, "b": 9.687, "c": 11.179}, "sites": [["Cr", "16f", 0.125, 0.4827, 0.125], ["Si", "8a", 0.125, 0.125, 0.125], ["O", "32h", 0.0434, 0.2706, 0.4509]], "relaxed_in": "r²SCAN+U (U = 1 eV on Cr)", "before_relaxation": {"source": "a measured one from the Crystallography Open Database", "space_group": "Fddd", "origin_choice": 2, "cell": {"a": 5.701, "b": 9.585, "c": 11.165}, "sites": [["Cr", "16f", 0.125, 0.4815, 0.125], ["Si", "8a", 0.125, 0.125, 0.125], ["O", "32h", 0.0434, 0.2696, 0.4516]]}}, "values": {"formation_energy_eV_per_atom": -2.378, "energy_above_hull_meV_per_atom": 90, "band_gap_eV": 2.7, "gap_is_direct": true, "least_direct_gap_eV": 2.7, "density_g_per_cm3": 4.23, "volume_Å3_per_atom": 10.99, "magnetic_order": "antiferromagnetic", "kind_of_order_is_decided_in_this_method": true, "net_moment_μB_per_formula_unit": 0.0, "dimensions_of_bonding": 3, "is_polar": false, "nearest_neighbours_Å": {"Si–O": 1.63, "Cr–O": 2.0}, "neighbours": {"Cr": "6 O (2 at 2.00, 2 at 2.10 and 2 at 2.77 Å) and 1 Cr at 2.76 Å [2 more O at 3.16 Å]", "Si": "4 O at 1.63 Å [SiO₄ tetrahedron, angles 103 to 117°]", "O": "1 Si at 1.63 Å and 3 Cr (1 at 2.00, 1 at 2.10 and 1 at 2.77 Å)"}, "shortest_distances_of_other_pairs_Å": {"Cr–Si": 3.16, "Si–Si": 3.96}, "lowest_mixture_of_other_formulas": [{"formula": "Cr2O3", "space_group": "R-3c", "share_of_atoms": 0.476, "formation_energy_eV_per_atom": -2.375, "structure_is_from": "the Materials Project"}, {"formula": "SiO2", "space_group": "P3_221", "share_of_atoms": 0.429, "formation_energy_eV_per_atom": -3.12, "structure_is_from": "the Materials Project"}, {"formula": "Cr", "share_of_atoms": 0.095}], "energy_above_that_mixture_meV_per_atom": 90}, "measured": ["Measured at an unlisted temperature: a = 5.701 Å, b = 9.585 Å and c = 11.165 Å (Miletich et al., Physics and Chemistry of Minerals, 1999; COD 9006641). The relaxed volume is 0.9% larger. In the measured cell, the relaxed fractional coordinates put every atom within 0.02 Å of its measured place.", "The measured bulk modulus is 93.7 GPa, by x-ray diffraction under pressure, on a single crystal (Miletich et al., Physics and Chemistry of Minerals, 1999).", "Measured: volume 10.89 Å³/atom (diffraction)."], "notes_on_the_results": {"notes": ["Through its 6 O, Cr shares edges with 4 Cr and 1 Si, and corners with 4 Cr (Cr–O–Cr 111°) and 4 Si. Through its 4 O, Si shares edges with 2 Cr, and corners with 8 Cr.", "Another structure of this formula, one built by analogy with a form of Mn₂SiO₄, in space group Pnma, lies 87 meV per atom above the crystal.", "The lowest calculated mixture of competing phases rests on the fitted energy of Cr, with which that metal's compounds are usually off by 0.1 eV for each of its atoms, and seldom by over 0.3. Alloys and other metal-rich compounds of Cr are left out in r²SCAN+U, and one of them might lower the mixture.", "Occupations of the d shells' natural orbitals, out of 1 for each spin, with U = 1 eV on Cr: Cr, majority 0.99 × 3, 0.89, 0.23 and minority 0.17, 0.10, 0.05 × 2, 0.04.", "The electrons with a U may settle in several states, and this is the lowest that a search found in this cell.", "The band gap is direct, at Γ."]}, "run_times": {"relaxation_and_ground_state": ["r²SCAN+U single point, 10 runs (spin-polarised): from 9 s (14 atoms, 4×4×4 k-mesh, light settings) to 20 s (28 atoms, 32 k-points, light settings) on 4 vCPUs (AMD EPYC), summing to 1.9 min.", "r²SCAN+U single point, 7 runs (spin-polarised): from 7 s (28 atoms, 32 k-points, light settings) to 16 s (14 atoms, 240 k-points) on 16 vCPUs (AMD EPYC), summing to 66 s.", "r²SCAN+U search for the lowest filling of the orbitals, 2 runs (14 atoms, 3×3×3 k-mesh, spin-polarised, light settings): 9 to 17 s each on 4 vCPUs (AMD EPYC).", "r²SCAN+U relaxation, 3 runs (spin-polarised): from 11 s (14 atoms, 4×4×4 k-mesh, 7 steps) to 24 s (28 atoms, 32 k-points, 8 steps) on 16 vCPUs (AMD EPYC), summing to 47 s.", "r²SCAN+U single point with band energies, 2 runs (14 atoms, 240 k-points, spin-polarised): 9 s (bands at 4 k-points) and 17 s (bands at 71 k-points) on 16 vCPUs (AMD EPYC).", "Together these used 47 vCPU-minutes."]}}